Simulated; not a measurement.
{"film": "amorphous InGaZnO₄ of low density (5.53 g/cm³)", "defect": "an oxygen vacancy", "method": "Plane-wave PAW DFT in VASP 6.6.1, with the potentials In_d, Ga_d_GW, Zn, O and H, at 450 eV, in a periodic amorphous cell of about 72 metal atoms, made self-consistent at the one k-point (¼, ¼, ¼). Each run begins with a rough one in PBEsol, which in a charged cell gives a BRMIX warning, as it starts from neutral atoms. Every run is a single point at a structure that r²SCAN relaxed in our DFT code, in a cell that a learned potential had quenched. A defect's structure is a minimum from a search about one site. It needn't be the lowest there, nor its charge the stable one. The cell has one defect for about 100 O, and a uniform background cancels any charge. Its O are matched to the perfect film's by the least movement, which also names any vacant site, and a distance from the defect is from the nearest of that site and its H. The O K edge is the absorption of X-rays by one O's 1s electron, in the dipole approximation, as the mean of three polarisations. The cell is made self-consistent, without spin, with a whole 1s electron or half of one taken from that O and from the cell, in the meta-GGA r²SCAN or LAK. With that density held, the empty levels are found at four special k-points. A line's energy is its level, plus the cost in total energy of the whole hole in the same functional, plus one constant for each method, which puts crystalline ZnO's highest peak at 537.6 eV, the median of seven published spectra, which span 1.1 eV. Lines are Gaussians, 1 eV wide at half height, and there are no vibrations or excitations of a second electron. Everything is for 528 to 548 eV. The edge is where the cross-section first reaches 0.25 Mb, the mean energy is weighted by it, and a peak is a maximum that stands out by 3% of the highest. An initial-state shift is the depth of r²SCAN's 1s level with no hole, less the mean in the perfect cell. For that, the levels of the half of the atoms that lie furthest from the defect are aligned with the perfect cell's. The O is the hydroxyl's, or at a vacancy the one within 4 Å whose level the vacancy changes most, up or down. It's compared with the O at the same site of the perfect film. A film's spectrum would be the mean over all its O. The initial-state shifts aren't corrected for the charged defect's periodic images or background. In, Ga and Zn count as bonded to O within 2.65, 2.35 and 2.5 Å, and to H within 2.45, 2.2 and 2.25, and H to O within 1.3.", "film's_making": "The film is modelled by 8 cubic, periodic and stoichiometric cells of 168 atoms, with no surface and no hydrogen of their own. A learned potential cooled each from a melt, at 10 K/ps from 1,900 to 700 K, in a swollen box that it then released, which left it less dense, with wider voids. r²SCAN relaxed the cells to zero pressure, though a cube keeps a shear stress of about 1 GPa, and aged them: it put a vacancy (neutral, and +2) or a proton at each O, or a hydride beside each metal atom, relaxed, undid that and relaxed again, and kept any form that was over 0.04 eV lower with no O–O or metal–metal bond. A wider search can still find lower ones. A sputtered or ALD film isn't made so, and its structure may differ.", "known_errors": "At three sites in r²SCAN with a whole hole, a 3×3×3 mesh in place of the four k-points changed the cross-section by 1% on average, and moved the edge and peaks by at most 0.1 eV, though a faint peak can come or go. No larger cell was tried, and no second code has repeated a spectrum.", "lab_check": "Six measured peaks of crystalline β-Ga₂O₃, In₂O₃ and Mg(OH)₂ were compared with our nearest ones. On the scale that we had fixed beforehand, from the highest peaks of ZnO and MgO, r²SCAN's with a whole hole were 1.0 eV off on average, or 30% of the peaks' spacing, which misses our bar of 15%. That matched different peaks of MgO, so after seeing the spectra we set the scale here on ZnO alone. On it the miss is 0.5 eV (15%) with a whole hole in either functional, which is no fresh test. Half a hole does as well on the oxides, but gives no separate first peak in the hydroxide. The heights weren't checked, and we found no measured spectrum of a film like these or of a defect.", "series": "O K edges: oxygen vacancies in amorphous InGaZnO₄ of low density (5.53 g/cm³)", "cell": {"name": "cell 4, site 130", "atoms_with_no_defect": "In24 Ga24 Zn24 O96", "side_Å": 13.16, "film's_density_g/cm³": 5.53}, "charge": "+2", "metals_about_the_vacant_site_in_the_perfect_film": "In2GaZn", "atoms_within_4_Å_of_the_defect_or_described_below,_by_their_numbers_in_this_cell,_xyz_in_Å": "the vacant site: 0.00 0.00 0.00; Zn 70: 0.48 -1.83 -1.19; O 79: -2.39 -0.41 0.18; O 117: 1.91 -0.55 -1.42; In 19: 2.11 1.33 -0.36; O 142: -1.08 2.03 1.11; In 4: -1.61 0.07 2.03; O 73: -0.45 -1.75 2.18; O 152: 1.79 1.54 1.71; Ga 30: -0.94 2.75 -0.57; O 122: 0.77 2.63 -1.26; O 136: 1.50 -2.79 0.18; O 150: -1.82 1.79 -1.90; Ga 39: 1.22 -2.29 2.04; O 133: -0.73 -2.47 -2.42; Zn 55: 0.32 2.39 2.60; O 106: -0.46 0.85 3.61; O 82: 3.72 0.14 0.52; In 15: -3.49 0.81 -1.16; In 14: 3.45 -1.87 -0.49; Ga 38: 3.18 0.49 2.30", "about_this_form": ["The film doesn't go back once this defect is undone, so its changes include a lasting rearrangement."], "O": "atom 79", "is": "the most changed O within 4 Å", "neighbours_(and_how_many_O_each_metal_has)": "In at 2.07 Å (6 O), In at 2.10 Å (5 O), In at 2.12 Å (5 O)", "from_the_defect_Å": 2.43, "in_the_perfect_film": "In at 2.06 Å (6 O), In at 2.14 Å (5 O), In at 2.16 Å (6 O), In at 2.42 Å (6 O)", "moved_from_there_Å": 1.07, "initial-state_shift_in_r²SCAN_eV": -0.66, "of_which_the_change_from_the_perfect_film_eV": -0.59, "absorption_in_the_perfect_film": {"cross-section_in_Mb_at_every_0.5_eV_from_528_eV": {"r²SCAN, whole hole": "0.00 0.00 0.00 0.00 0.01 0.03 0.10 0.26 0.60 1.00 1.14 1.02 0.77 0.53 0.46 0.47 0.49 0.54 0.61 0.62 0.53 0.51 0.59 0.65 0.66 0.59 0.52 0.53 0.56 0.55 0.51 0.44 0.38 0.36 0.35 0.34 0.33 0.33 0.34 0.36 0.38", "r²SCAN, half a hole": "0.00 0.00 0.00 0.00 0.02 0.07 0.15 0.32 0.62 0.91 1.17 1.26 0.94 0.65 0.59 0.57 0.58 0.66 0.73 0.66 0.59 0.63 0.72 0.78 0.75 0.65 0.61 0.65 0.70 0.69 0.61 0.53 0.48 0.45 0.41 0.40 0.38 0.37 0.39 0.41 0.42", "LAK, whole hole": "0.00 0.00 0.00 0.00 0.01 0.04 0.12 0.29 0.63 0.95 1.05 0.98 0.76 0.57 0.49 0.45 0.46 0.52 0.58 0.56 0.49 0.49 0.56 0.62 0.62 0.56 0.50 0.52 0.56 0.55 0.50 0.44 0.38 0.36 0.34 0.33 0.33 0.32 0.34 0.36 0.38"}, "peaks_in_eV_(and_Mb)": {"r²SCAN, whole hole": "533.0 (1.14), 537.2 (0.63), 539.8 (0.66), 542.1 (0.56)", "r²SCAN, half a hole": "533.4 (1.28), 537.0 (0.73), 539.6 (0.78), 542.1 (0.71)", "LAK, whole hole": "533.0 (1.05), 537.1 (0.59), 539.7 (0.63), 542.1 (0.56)"}, "edge_eV": {"r²SCAN, whole hole": 531.47, "r²SCAN, half a hole": 531.33, "LAK, whole hole": 531.41}, "mean_energy_eV": {"r²SCAN, whole hole": 538.49, "r²SCAN, half a hole": 538.57, "LAK, whole hole": 538.48}}, "absorption_with_the_defect": {"cross-section_in_Mb_at_every_0.5_eV_from_528_eV": {"r²SCAN, whole hole": "0.00 0.00 0.00 0.01 0.05 0.13 0.31 0.56 0.74 0.79 0.77 0.68 0.55 0.45 0.43 0.43 0.45 0.51 0.58 0.65 0.78 0.88 0.85 0.79 0.74 0.65 0.60 0.58 0.50 0.44 0.40 0.34 0.30 0.27 0.26 0.26 0.26 0.28 0.30 0.29 0.28", "r²SCAN, half a hole": "0.00 0.00 0.01 0.04 0.10 0.21 0.40 0.59 0.72 0.83 0.91 0.82 0.63 0.52 0.49 0.46 0.49 0.54 0.60 0.70 0.85 0.98 1.02 1.01 0.91 0.80 0.79 0.74 0.67 0.61 0.52 0.44 0.37 0.34 0.31 0.30 0.32 0.34 0.34 0.32 0.28", "LAK, whole hole": "0.00 0.00 0.00 0.01 0.05 0.16 0.39 0.61 0.67 0.69 0.73 0.67 0.54 0.45 0.43 0.44 0.48 0.53 0.57 0.64 0.74 0.83 0.83 0.78 0.72 0.63 0.58 0.55 0.47 0.42 0.38 0.33 0.29 0.27 0.27 0.25 0.26 0.28 0.28 0.28 0.27"}, "peaks_in_eV_(and_Mb)": {"r²SCAN, whole hole": "532.6 (0.79), 538.6 (0.88)", "r²SCAN, half a hole": "533.0 (0.91), 539.2 (1.02), 546.8 (0.35)", "LAK, whole hole": "533.0 (0.73), 538.7 (0.84)"}, "edge_eV": {"r²SCAN, whole hole": 530.86, "r²SCAN, half a hole": 530.62, "LAK, whole hole": 530.72}, "mean_energy_eV": {"r²SCAN, whole hole": 538.23, "r²SCAN, half a hole": 538.37, "LAK, whole hole": 538.18}}, "change_from_the_perfect_film_eV": {"edge": {"r²SCAN, whole hole": -0.61, "r²SCAN, half a hole": -0.71, "LAK, whole hole": -0.68}, "mean energy": {"r²SCAN, whole hole": -0.27, "r²SCAN, half a hole": -0.2, "LAK, whole hole": -0.3}}, "run_times": ["r²SCAN ground state, with core levels and field gradients, in VASP, 2 runs (167 to 168 atoms): 605 to 613 s each on 16 vCPUs (AMD EPYC).", "r²SCAN single point with a core hole, and its absorption at that density, in VASP, 2 runs (167 to 168 atoms): 2,711 to 2,717 s each on 16 vCPUs (AMD EPYC).", "r²SCAN single point with half a core hole, and its absorption at that density, in VASP, 2 runs (167 to 168 atoms): 1,376 to 2,047 s each on 16 vCPUs (Intel Xeon).", "LAK single point with a core hole, and its absorption at that density, in VASP, 2 runs (167 to 168 atoms): 2,086 to 2,249 s each on 16 vCPUs (AMD EPYC).", "LAK ground state, with core levels and field gradients, in VASP, 2 runs (167 to 168 atoms): 881 to 904 s each on 16 vCPUs (AMD EPYC, Intel Xeon)."]}